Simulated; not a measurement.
{"formula": "Ag2AlBO4", "space_group": "I-4", "property": "lattice thermal conductivity", "of": {"temperature_K": 300}, "method": {"name": "the phonons' Boltzmann equation with three-phonon, four-phonon and isotope scattering, and wave-like tunnelling between branches, on forces from r²SCAN", "program": "The DFT code, phono3py 4.13 and FourPhonon 1.3, with our own scripts for the force constants", "known_error": "In our test of r²SCAN near 300 K on 44 crystals that are bonded in three dimensions, it lay typically 13% above single crystals' measured values and 50% above polycrystals', and one in ten was off by a factor of 2."}, "notes": ["The crystal is taken as perfectly ordered, and any mixing of its elements on one kind of site, as in a solid solution, would usually lower the conductivity, and greatly if their masses differ widely.", "The conductivity is a mean over directions, for the perfect lattice as it is at 0 K, whether or not that survives to this temperature.", "The force constants were fitted to the forces in 178 randomly displaced supercells, with Born charges found by perturbation theory with r²SCAN.", "The strongest bonds set the cubic forces' share, which says little of a loosely held atom.", "The carriers' medians are weighted by the heat that each mode carries, and that of the free path needn't be the product of the other two. These medians follow whichever modes still carry the heat, so more scattering can raise them.", "Branches are counted from the lowest at each wavevector.", "The phonons' mesh has 1,134 wavevectors, and a listed mode's share of the heat is that of all its equivalent wavevectors together. The modes nearest Γ also stand for the longer waves that the mesh misses, so their shares, and those of the lowest frequencies, depend on the mesh. The four-phonon rates are sampled at random, so the lifetime and share of a mode that is scattered mostly that way can be far off.", "Tunnelling between branches is in the conductivity, and is left out of the shares of the heat and of the medians.", "The grains' walls are taken to scatter every phonon. The values by axis within one grain have the bulk crystal's tunnelling.", "An element's sites are numbered in the order in which the structure lists them.", "Wavevectors q are in the reciprocal axes of the conventional cell.", "The remaining notes are on the crystal's structure and ground state.", "r²SCAN puts Cu's and Ag's filled d levels too high, so such a compound's gap is typically 0.8 to 1.5 eV too narrow, and can close."], "structure": {"cell": {"a": 4.837, "c": 7.427}, "sites": [["Ag", "2a", 0, 0, 0], ["Ag", "2c", 0, 0.5, 0.25], ["Al", "2b", 0, 0, 0.5], ["B", "2d", 0, 0.5, 0.75], ["O", "8g", 0.1141, 0.2762, 0.6354]], "relaxed_in": "r²SCAN", "starting_structure": "a calculated one from the Alexandria database"}, "values": {"conductivity_W_per_m_K": 2.8, "conductivity_by_axis_W_per_m_K": {"a": 2.9, "b": 2.9, "c": 2.5}, "isotopically_pure_conductivity_W_per_m_K": 2.8, "conductivity_in_100_nm_grains_W_per_m_K": 2.4, "conductivity_by_axis_within_one_100_nm_grain_W_per_m_K": {"a": 2.5, "b": 2.5, "c": 2.1}, "frequency_below_which_heat_is_carried_in_100_nm_grains_cm-1": {"50%": 88, "90%": 392}, "percent_of_heat_by_the_lowest_three_branches_in_100_nm_grains": 47, "lattice_thermal_diffusivity_mm2_per_s": 1.0, "isochoric_heat_capacity_MJ_per_m3_K": 2.65, "heat_carriers": {"median_free_path_nm": 5.4, "median_speed_km_per_s": 2.4, "median_lifetime_ps": 4.1, "percent_of_heat_capacity_that_carries_half_the_heat": 3.2}, "frequency_below_which_heat_is_carried_cm-1": {"50%": 63, "90%": 366}, "percent_of_heat_by_frequency_cm-1": {"0 to 50": 34, "50 to 100": 26, "100 to 150": 1, "150 to 200": 10, "200 to 250": 7, "250 to 300": 8, "300 to 350": 2, "350 to 400": 4, "400 to 450": 3, "over 450": 5}, "percent_of_heat_by_branch": {"1": 18, "2": 17, "3": 20, "4": 1, "5": 3, "6": 2, "7 to 24": 40}, "modes_that_carry_the_most_heat": [{"branch": 3, "at": "q = (1/9, 0, 0)", "equivalent_wavevectors": 4, "frequency_cm-1": 47, "speed_km_per_s": 5.6, "lifetime_ps": 13, "percent_of_heat": 5.8}, {"branch": 3, "at": "q = (1/9, 0, 1/7)", "equivalent_wavevectors": 8, "frequency_cm-1": 56, "speed_km_per_s": 4.6, "lifetime_ps": 8.1, "percent_of_heat": 3.8}, {"branch": 3, "at": "q = (0, 0, 1/7)", "equivalent_wavevectors": 2, "frequency_cm-1": 34, "speed_km_per_s": 4.9, "lifetime_ps": 28, "percent_of_heat": 3.5}, {"branch": 3, "at": "q = (1/9, 1/9, 0)", "equivalent_wavevectors": 4, "frequency_cm-1": 60, "speed_km_per_s": 4.6, "lifetime_ps": 11, "percent_of_heat": 2.7}, {"branch": 1, "at": "q = (1/9, 0, 1/7)", "equivalent_wavevectors": 8, "frequency_cm-1": 23, "speed_km_per_s": 2.1, "lifetime_ps": 21, "percent_of_heat": 2.1}, {"branch": 2, "at": "q = (1/9, 0, 0)", "equivalent_wavevectors": 4, "frequency_cm-1": 23, "speed_km_per_s": 2.8, "lifetime_ps": 17, "percent_of_heat": 1.9}, {"branch": 2, "at": "q = (1/9, 1/9, 1/7)", "equivalent_wavevectors": 8, "frequency_cm-1": 38, "speed_km_per_s": 2.8, "lifetime_ps": 11, "percent_of_heat": 1.7}, {"branch": 3, "at": "q = (1/9, 1/9, 1/7)", "equivalent_wavevectors": 8, "frequency_cm-1": 66, "speed_km_per_s": 3.5, "lifetime_ps": 5.5, "percent_of_heat": 1.4}], "heat_capacity_weighted_anharmonic_linewidth_percent_of_frequency": 3.4, "cubic_forces_at_classical_thermal_displacements_percent_of_harmonic": 15, "four_phonon_percent_of_heat_carrying_phonons_scattering": 29, "tunnelling_percent_of_conductivity": 13}, "ground_state": {"method": "r²SCAN", "program": "dft", "energy_above_hull_meV_per_atom": 71, "magnetic_order": "none"}, "notes_on_the_results": {"notes": ["The conductivity would be 54% higher without four-phonon scattering, and unchanged in the relaxation-time approximation.", "Our own correction for the longest sound waves, which phono3py's mesh samples poorly, gives 9% of the conductivity.", "Tunnelling isn't calculated again for the mean values without four-phonon scattering, with one isotope of each element and in grains, but is held at 0.35 W/(m K).", "By the fitted force constants, the lowest optical mode at Γ is 80 cm⁻¹, moving the atoms mostly perpendicular to c, with 90% of its kinetic energy on Ag (47% on Ag2 and 44% on Ag1); and the lowest mode of the waves that double the cell, at q = (1/2, 0, 1/2), is 54 cm⁻¹, with 73% of its kinetic energy on Ag (43% on Ag1 and 30% on Ag2) and 20% on O.", "A separate calculation of its harmonic spectrum, by frozen waves, found no imaginary mode at its own wavevectors."]}, "run_times": {"this_property": ["Drawing of randomly displaced supercells: 2 s on 4 vCPUs (AMD EPYC).", "r²SCAN single point, 178 runs: from 8 s (24 atoms, 24 k-points) to 36 s (40 atoms, 16 k-points) on 4 vCPUs (AMD EPYC), summing to 55 min.", "r²SCAN single point, 4 runs: from 11 s (24 atoms, 75 k-points) to 19 s (40 atoms, 45 k-points) on 16 vCPUs (AMD EPYC), summing to 59 s.", "r²SCAN DFPT permittivity and Born charges with their ground state (8 atoms, 6×6×6 k-mesh, further k-points of its own for the field's response): 22 s on 16 vCPUs (Intel Xeon).", "phono3py and FourPhonon, phonon Boltzmann transport with three-phonon scattering and randomly sampled four-phonon processes, after a fit of force constants to given forces (8 atoms, 1,134 three-phonon q-points): 2.2 min on 16 vCPUs (Intel Xeon).", "Together these used 4.6 vCPU-hours."]}}